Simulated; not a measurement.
{"material": "ZrO2 with La on 6.25% of the cation sites and compensating vacancies on 1.56% of the O sites, as a (001) film at +3% biaxial strain", "series": ["Fluorite oxides with 2 La on cation sites and 1 anion vacancy, in a cell of 32 formula units, as a (001) film at +3% strain: the host changes", "ZrO2 with 2 X on cation sites and 1 anion vacancy, in a cell of 32 formula units, as a (001) film at +3% strain: the element X changes", "ZrO2 with 2 La on cation sites and 1 anion vacancy, in a cell of 32 formula units, as a (001) film: the strain changes"], "method": "Plane-wave PAW DFT in our DFT code, with static nuclei, in a neutral periodic cell of 32 formula units, Zr30La2O63. Structures were searched with the learned potential PET-MAD, which also proposed the steps, and relaxed on r²SCAN+rVV10's forces at the k-point (¼, ¼, ¼). Values in r²SCAN, PBEsol and LDA are each relaxed again in that functional, on its own lattice, and HSE06's are single points on the r²SCAN+rVV10 structures. Energies, gaps and charges are taken on four k-points that include Γ, after a search for lower electronic states, which also tries spin in the main method, and in the others if the gap is narrow. A gap is between the last filled and the first empty level there, a defect's included. The smooth cutoff is centred at 570 eV, or 510 eV in HSE06. The film is a bulk cell with no surfaces, whose plane is held at this strain from the same composition's stress-free polar phase (positive is tensile). It can stretch and shear out of that plane. The polar phase's long axis is a, its polar and spacer layers alternate along b, and its polar axis is c. Space groups are those of the pure oxides. Each phase was tested for a plateau by relaxing its atoms further, towards 0.001 eV/Å, and then its cell if they moved, and any fall of over 0.5 meV per formula unit was kept. The cations are in one fixed quasi-random arrangement. Coordinations are Hoppe's effective ones, with their weighted bond lengths. PET-MAD tried each compensating vacancy or guest anion on each site in turn, separately in each stress-free phase. The search for the tetragonal phase leans against forms in which Hf and Zr lose their eighth bond, and of two searches for a sevenfold phase, one that keeps it whole is preferred to one that half collapses. Each rival phase is clamped to the same plane, in the lowest of the orientations that fit it best. The polar phase has the film's named orientation, and is listed again in its own lowest one, which is the fair match for its rivals. Lattices are in the first one's axes. The orientations that are tried follow the pure phase's shape and symmetry, so with dopants or vacancies an untried one can lie lower. The other methods keep the main one's orientations, which needn't be their lowest, as the functionals differ in how far they favour a denser one. A phase that wasn't found may last in an orientation that fits less well. Two cells' levels are lined up by the mean electrostatic potential at their O atoms. There is no vibrational, surface or interface energy.", "known_errors": ["The checks against measurements give mean differences, for r²SCAN+rVV10 unless another method is named. Our marks were set beforehand. A value's is in brackets, and changes between compositions or stresses have to be within 50% of their size, with 80% going the right way.", "The polar phase's lattice constants, against measured ones of HfO2 with Ce, Y or Zr and of ZrO2: 0.6% off on 16 values (mark 1%). This met our marks.", "The HSE06 gap, against a film of Hf0.5Zr0.5O2: 6% too high on 1 value (mark 10%). This met our marks.", "The tetragonal phase's energy over the monoclinic's at 0 K, against the heats of that change in hot HfO2 and ZrO2: 28% too high on 2 values (mark 30%); the change is 98% off. This missed our marks.", "Whether the dopants with which one lab found a high remanent polarisation (Y, La, Sr, Ba, Nd, Sm and Er) favour polar over monoclinic HfO2, at 6.25%, more than those with a low one (Al, Ga, In, Mg, Co and Ni): 42 of 42 pairs go the right way. This met our marks. The order within either group wasn't tested.", "Which way HfO2's phases move with more Y, Sr, Ba, Mg or Ce, against experiment: 5 of 6 go the right way. This met our marks. The wrong one is Mg's.", "Other dopants weren't checked, nor the effects of vacancies or strain.", "VASP's r²SCAN+rVV10 differs by 6% on 23 energies (of 36 meV per formula unit on average).", "In undoped crystals, on 33 energies (of 47 meV per formula unit on average), the differences from the RPA are 6% for r²SCAN+rVV10, 33% for r²SCAN, 13% for PBEsol, 35% for LDA and 50% for HSE06.", "A doped cell's stress-free phases are searched twice, the second time harder. So a lower form may remain.", "Another quasi-random arrangement of the dopants changed 84 energies between phases by 24% on average, and 28 meV per formula unit at most."], "doubts": ["Some of these results are doubtful; see the notes after them."], "energy_over_the_polar_phase_meV_per_formula_unit": {"monoclinic (P2₁/c)": {"r²SCAN+rVV10": -64.1, "PBEsol": -81.7, "LDA": -73.5, "HSE06": -92.6, "methods_agree_on_the_sign": "yes among these, but the polar phase isn't kept in r²SCAN"}, "antipolar orthorhombic (Pbca)": {"r²SCAN+rVV10": -18.1, "PBEsol": -15.7, "LDA": -23.8, "HSE06": -1.8, "methods_agree_on_the_sign": "too close to tell among these, but the polar phase isn't kept in r²SCAN"}, "best-oriented polar": {"r²SCAN+rVV10": -23.8, "PBEsol": -22.1, "LDA": -22.8, "HSE06": -24.0, "methods_agree_on_the_sign": "yes among these, but the polar phase isn't kept in r²SCAN"}}, "lowest_of_these": {"r²SCAN+rVV10": "monoclinic", "PBEsol": "monoclinic", "LDA": "monoclinic", "HSE06": "monoclinic"}, "changes": {"from": "ZrO2 with La on 6.25% of the cation sites and compensating vacancies on 1.56% of the O sites, as a (001) film at 0% biaxial strain", "the monoclinic (P2₁/c) phase's energy over that of the polar phase in the film's named orientation, in meV per formula unit": {"r²SCAN+rVV10": -57.4, "PBEsol": -59.6, "LDA": -63.0, "HSE06": -65.9, "methods_agree_on_the_sign": "yes among these, but the polar phase isn't kept in r²SCAN"}, "the antipolar orthorhombic (Pbca) phase's energy over that of the polar phase in the film's named orientation, in meV per formula unit": {"r²SCAN+rVV10": -12.9, "PBEsol": -12.6, "LDA": -18.4, "HSE06": -3.3, "methods_agree_on_the_sign": "yes among these, but the polar phase isn't kept in r²SCAN"}, "the best-oriented polar phase's energy over that of the polar phase in the film's named orientation, in meV per formula unit": {"r²SCAN+rVV10": -23.8, "PBEsol": -22.1, "LDA": -22.8, "HSE06": -24.0, "methods_agree_on_the_sign": "yes among these, but the polar phase isn't kept in r²SCAN"}, "the polar phase's gap, in eV": {"r²SCAN+rVV10": -0.06, "PBEsol": -0.02, "LDA": -0.06, "HSE06": -0.05, "methods_agree_on_the_sign": "too close to tell among these, but the polar phase isn't kept in r²SCAN"}, "the polar phase's last filled and first empty levels, in eV": {"HSE06": [-0.06, -0.12]}}, "phases": {"polar orthorhombic (Pca2₁)": {"search": "PET-MAD relaxed 17 starts, of which 17 kept this phase, and r²SCAN+rVV10 refined 1.", "r²SCAN+rVV10": {"a_b_c_A": [5.459, 5.239, 5.046], "angles_deg": [89.7, 90.1, 90.0], "volume_per_cation_site_A3": 36.08, "by_element": {"La": {"coordination": 6.6, "bond_A": 2.42, "bader_charge_e": 2.15}, "Zr": {"coordination": 6.2, "bond_A": 2.149, "bader_charge_e": 2.68}, "O": {"coordination": 3.1, "bond_A": 2.157, "bader_charge_e": -1.35}}, "mean_anion_shifts_from_fluorite_A": {"tetragonal_along_a": 0.398, "polar_along_c": 0.224, "antipolar_along_c": 0.245}, "mean_stress_in_the_plane_GPa": 9.6, "rms_shift_from_the_pure_phase_A": 0.16}, "PBEsol": {"a_b_c_A": [5.443, 5.228, 5.031], "angles_deg": [89.7, 90.1, 90.0]}, "LDA": {"a_b_c_A": [5.396, 5.193, 4.979], "angles_deg": [89.8, 90.0, 90.0]}, "gap_eV": {"r²SCAN+rVV10": 3.78, "PBEsol": 3.37, "LDA": 3.31, "HSE06": 4.85}, "lowest_sites_found": [{"what": "anion vacancy", "bonded_sites": ["La", "Zr", "Zr"], "nearest_dopant_A": 2.1}]}, "monoclinic (P2₁/c)": {"search": "PET-MAD relaxed 20 starts, of which 20 kept this phase, and r²SCAN+rVV10 refined 2.", "r²SCAN+rVV10": {"a_b_c_A": [5.459, 5.239, 5.141], "angles_deg": [90.0, 99.0, 90.0], "volume_per_cation_site_A3": 36.31, "by_element": {"La": {"coordination": 6.1, "bond_A": 2.365, "bader_charge_e": 2.14}, "Zr": {"coordination": 6.5, "bond_A": 2.144, "bader_charge_e": 2.68}, "O": {"coordination": 3.3, "bond_A": 2.153, "bader_charge_e": -1.34}}, "mean_stress_in_the_plane_GPa": 3.2}, "r²SCAN": {"a_b_c_A": [5.476, 5.252, 5.156], "angles_deg": [90.0, 99.1, 90.0]}, "PBEsol": {"a_b_c_A": [5.443, 5.228, 5.136], "angles_deg": [90.0, 99.5, 90.0]}, "LDA": {"a_b_c_A": [5.396, 5.193, 5.096], "angles_deg": [90.0, 99.5, 90.0]}, "gap_eV": {"r²SCAN+rVV10": 3.96, "r²SCAN": 4.02, "PBEsol": 3.5, "LDA": 3.44, "HSE06": 5.0}, "last_filled_and_first_empty_levels'_shifts_from_the_polar_phase_eV": {"HSE06": [0.03, 0.18]}, "lowest_sites_found": [{"what": "anion vacancy", "bonded_sites": ["La", "Zr", "Zr"], "nearest_dopant_A": 2.1}]}, "antipolar orthorhombic (Pbca)": {"search": "PET-MAD relaxed 17 starts, of which 17 kept this phase, and r²SCAN+rVV10 refined 1.", "r²SCAN+rVV10": {"a_b_c_A": [5.459, 5.239, 4.94], "angles_deg": [90.3, 90.2, 90.0], "volume_per_cation_site_A3": 35.32, "by_element": {"La": {"coordination": 6.4, "bond_A": 2.412, "bader_charge_e": 2.15}, "Zr": {"coordination": 6.6, "bond_A": 2.166, "bader_charge_e": 2.68}, "O": {"coordination": 3.3, "bond_A": 2.169, "bader_charge_e": -1.34}}, "mean_stress_in_the_plane_GPa": 9.4}, "r²SCAN": {"a_b_c_A": [5.476, 5.252, 4.959], "angles_deg": [90.3, 90.2, 90.0]}, "PBEsol": {"a_b_c_A": [5.443, 5.228, 4.929], "angles_deg": [90.3, 90.2, 90.0]}, "LDA": {"a_b_c_A": [5.396, 5.193, 4.889], "angles_deg": [90.3, 90.2, 90.0]}, "gap_eV": {"r²SCAN+rVV10": 4.04, "r²SCAN": 4.06, "PBEsol": 3.53, "LDA": 3.48, "HSE06": 5.11}, "last_filled_and_first_empty_levels'_shifts_from_the_polar_phase_eV": {"HSE06": [0.01, 0.27]}, "lowest_sites_found": [{"what": "anion vacancy", "bonded_sites": ["La", "Zr", "Zr"], "nearest_dopant_A": 2.0}]}, "tetragonal (P4₂/nmc)": {"search": "PET-MAD relaxed 1 start, of which 0 kept this phase, and r²SCAN+rVV10 refined 1.", "not_found": "In r²SCAN+rVV10 it distorted past our own limits for counting it as that phase. It ended 0.49 Å rms from the pure tetragonal phase, with 1 atom over 0.7 Å from its sites, and 16% of the way to the antipolar phase. That end lies at -46.6 meV per formula unit from the polar phase."}, "best-oriented polar": {"search": "PET-MAD relaxed 18 starts, of which 18 kept this phase, and r²SCAN+rVV10 refined 1.", "r²SCAN+rVV10": {"a_b_c_A": [5.459, 5.239, 5.002], "angles_deg": [89.7, 90.0, 90.0], "volume_per_cation_site_A3": 35.76, "by_element": {"La": {"coordination": 6.5, "bond_A": 2.414, "bader_charge_e": 2.15}, "Zr": {"coordination": 6.3, "bond_A": 2.148, "bader_charge_e": 2.68}, "O": {"coordination": 3.2, "bond_A": 2.154, "bader_charge_e": -1.35}}, "mean_stress_in_the_plane_GPa": 7.4}, "r²SCAN": {"a_b_c_A": [5.476, 5.252, 5.022], "angles_deg": [89.6, 90.0, 90.0]}, "PBEsol": {"a_b_c_A": [5.443, 5.228, 4.988], "angles_deg": [89.6, 90.1, 90.0]}, "LDA": {"a_b_c_A": [5.396, 5.193, 4.941], "angles_deg": [89.6, 90.1, 90.0]}, "gap_eV": {"r²SCAN+rVV10": 3.89, "r²SCAN": 3.95, "PBEsol": 3.46, "LDA": 3.42, "HSE06": 4.96}, "last_filled_and_first_empty_levels'_shifts_from_the_polar_phase_eV": {"HSE06": [-0.02, 0.09]}}, "non-polar orthorhombic (Pbcn)": {"not_found": "It wasn't found without stress, so it wasn't tried as a film."}}, "r²SCAN+rVV10_structure_of_the_polar_phase": {"cell_A": [[10.918, 0.0, 0.0], [0.0, 10.478, 0.0], [-0.014, 0.045, 10.092]], "fractional_positions": {"La": "0.0052 0.0011 0.0022; 0.2440 0.4987 0.2474", "Zr": "0.0129 0.0066 0.5009; 0.9786 0.2491 0.2567; 0.9792 0.2484 0.7530; 0.0088 0.5088 0.9989; 0.0166 0.5049 0.5030; 0.9885 0.7408 0.2505; 0.9859 0.7380 0.7456; 0.2328 0.0083 0.2575; 0.2361 0.0009 0.7427; 0.2585 0.2302 0.9772; 0.2646 0.2403 0.5040; 0.2356 0.5065 0.7554; 0.2691 0.7482 0.0027; 0.2668 0.7447 0.5022; 0.5137 0.0094 0.0011; 0.5175 0.0045 0.5035; 0.5010 0.2377 0.2578; 0.4867 0.2459 0.7510; 0.5136 0.5096 0.9940; 0.5121 0.5116 0.4948; 0.4894 0.7507 0.2505; 0.4860 0.7442 0.7500; 0.7404 0.0076 0.2488; 0.7348 0.0054 0.7516; 0.7592 0.2480 0.0016; 0.7630 0.2439 0.5024; 0.7349 0.5131 0.2522; 0.7322 0.5071 0.7464; 0.7656 0.7396 0.9951; 0.7669 0.7462 0.4993", "O": "0.1561 0.1509 0.1281; 0.1016 0.1365 0.3714; 0.1463 0.1300 0.6162; 0.1196 0.1520 0.8618; 0.0549 0.4041 0.1724; 0.1668 0.3919 0.4370; 0.0661 0.4070 0.6828; 0.1860 0.4094 0.9414; 0.1342 0.6551 0.1165; 0.1071 0.6387 0.3778; 0.1474 0.6348 0.6229; 0.1034 0.6283 0.8664; 0.0785 0.9038 0.1981; 0.1869 0.9098 0.4346; 0.0686 0.9019 0.6750; 0.1897 0.8974 0.9117; 0.3980 0.1461 0.1157; 0.3613 0.1179 0.3699; 0.3985 0.1160 0.6205; 0.3606 0.1021 0.8679; 0.4141 0.3596 0.4004; 0.3153 0.3420 0.6757; 0.4225 0.3498 0.9194; 0.4010 0.6266 0.1186; 0.3683 0.6265 0.3791; 0.3936 0.6094 0.6270; 0.3573 0.6150 0.8743; 0.3269 0.8609 0.1670; 0.4324 0.8540 0.4202; 0.3255 0.8453 0.6697; 0.4381 0.8470 0.9207; 0.6422 0.1405 0.1284; 0.6125 0.1371 0.3805; 0.6457 0.1380 0.6282; 0.6025 0.1403 0.8778; 0.5446 0.4052 0.1662; 0.6691 0.3989 0.4151; 0.5652 0.4023 0.6645; 0.6717 0.4037 0.9171; 0.6444 0.6365 0.1219; 0.6092 0.6404 0.3717; 0.6420 0.6371 0.6196; 0.6095 0.6410 0.8705; 0.5726 0.9107 0.1737; 0.6822 0.9028 0.4196; 0.5714 0.9036 0.6721; 0.6824 0.9084 0.9248; 0.8800 0.1281 0.1351; 0.8551 0.1111 0.3814; 0.8961 0.1143 0.6262; 0.8465 0.1225 0.8700; 0.8062 0.3552 0.1712; 0.9210 0.3497 0.4246; 0.8165 0.3483 0.6715; 0.9282 0.3441 0.9260; 0.8898 0.6153 0.1224; 0.8567 0.6132 0.3720; 0.8920 0.6115 0.6215; 0.8531 0.5973 0.8732; 0.8276 0.8549 0.1628; 0.9316 0.8445 0.4242; 0.8183 0.8475 0.6695; 0.9231 0.8211 0.9123"}}, "notes_on_the_results": {"doubts": ["In r²SCAN, the polar phase relaxed to a structure nearer to the monoclinic phase. It ended 0.15 Å rms from the pure monoclinic phase, with 0 atoms over 0.7 Å from its sites, and 18% of the way to the tetragonal phase."]}, "run_times": ["one phase's search with PET-MAD, and its r²SCAN+rVV10 relaxations in our DFT code, 10 runs (95 atoms): 494 to 3,604 s each on 4 vCPUs (AMD EPYC).", "tighter r²SCAN+rVV10 relaxations of the phases in our DFT code, 5 runs (95 atoms): 54 to 86 s each on 8 vCPUs (AMD EPYC, AMD EPYC 9755).", "one phase's r²SCAN+rVV10 relaxations in our DFT code as a clamped film, with starts and steps from PET-MAD, 5 runs (95 atoms): 133 to 199 s each on 8 vCPUs (AMD EPYC, AMD EPYC 9755, Intel Xeon).", "r²SCAN+rVV10 single points in our DFT code, with a search for lower electronic states and Bader charges (95 atoms): 1,242 s on 8 vCPUs (AMD EPYC 9755).", "the phases, bands and saddle relaxed again in r²SCAN, in our DFT code, with steps from PET-MAD (95 atoms): 419 s on 8 vCPUs (AMD EPYC 9755).", "tighter r²SCAN relaxations of the phases in our DFT code (95 atoms): 217 s on 8 vCPUs (AMD EPYC 9755).", "r²SCAN single points in our DFT code, with a search for lower electronic states (95 atoms): 245 s on 8 vCPUs (AMD EPYC 9755).", "the phases, bands and saddle relaxed again in PBEsol, in our DFT code, with steps from PET-MAD (95 atoms): 507 s on 8 vCPUs (AMD EPYC 9755).", "tighter PBEsol relaxations of the phases in our DFT code (95 atoms): 144 s on 8 vCPUs (Intel Xeon 6975P-C).", "PBEsol single points in our DFT code, with a search for lower electronic states (95 atoms): 110 s on 8 vCPUs (AMD EPYC 9755).", "the phases, bands and saddle relaxed again in LDA, in our DFT code, with steps from PET-MAD (95 atoms): 517 s on 8 vCPUs (AMD EPYC 9755).", "tighter LDA relaxations of the phases in our DFT code (95 atoms): 155 s on 8 vCPUs (AMD EPYC 9755).", "LDA single points in our DFT code, with a search for lower electronic states (95 atoms): 124 s on 8 vCPUs (AMD EPYC 9755).", "HSE06 single points in our DFT code, with a search for lower electronic states, 2 runs (95 atoms): 40 to 51 s each on one H100."]}